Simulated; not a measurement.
{"formula": "V4O3F9", "space_group": "P1", "property": "a calculation that gave no result", "of": {"calculation": "the dielectric response"}, "method": {"name": "the dielectric response, for the crystal as relaxed in r²SCAN+U (U = 1 eV on V)", "program": "dft"}, "notes": ["Perturbation theory here doesn't take r²SCAN+U with spin. So this calculation moves atoms for the vibrations and the Born charges, and takes the electronic permittivity from HSE06, or failing that from PBEsol. It also repeats the whole in PBEsol, for comparison.", "The remaining notes are on the crystal's structure and ground state.", "In our tests on five chlorides and bromides, the gap in r²SCAN with a U was up to 1.5 eV too narrow. We have tested no fluoride, whose gap may be several eV too narrow.", "r²SCAN+U can choose the wrong magnetic order, or give one to a crystal that really has none."], "caution": "The crystal's structure or ground state is in some doubt; see the notes after the results.", "structure": {"cell": {"a": 5.168, "b": 5.282, "c": 8.854, "alpha": 74.16, "beta": 90.03, "gamma": 61.13}, "sites": [["V", "1a", 0, 0, 0], ["V", "1a", 0.2292, 0.4534, 0.748], ["V", "1a", 0.4824, 0.9823, 0.5044], ["V", "1a", 0.7366, 0.5056, 0.2629], ["O", "1a", 0.1441, 0.2164, 0.9248], ["O", "1a", 0.2711, 0.2501, 0.6298], ["O", "1a", 0.6928, 0.7151, 0.3772], ["F", "1a", 0.1657, 0.2303, 0.3263], ["F", "1a", 0.1883, 0.7216, 0.8801], ["F", "1a", 0.2972, 0.7485, 0.5872], ["F", "1a", 0.3136, 0.7106, 0.1774], ["F", "1a", 0.6481, 0.2365, 0.8367], ["F", "1a", 0.6731, 0.2127, 0.4256], ["F", "1a", 0.7763, 0.2222, 0.1374], ["F", "1a", 0.801, 0.7342, 0.6811], ["F", "1a", 0.8101, 0.7375, 0.079]], "relaxed_in": "r²SCAN+U (U = 1 eV on V)", "starting_structure": "a calculated one from the Materials Project"}, "ground_state": {"method": "r²SCAN+U", "program": "dft", "energy_above_hull_meV_per_atom": 1, "magnetic_order": "ferromagnetic", "kind_of_order_is_decided_in_this_method": false}, "notes_on_the_results": {"notes": ["It was stopped before it finished.", "The remaining notes are on the crystal's structure and ground state.", "The magnetic order is undecided, since the lowest states are too close to rank with confidence."]}, "run_times": {"this_calculation": ["r²SCAN+U finite-difference Γ-point phonons with their ground state, unfinished (16 atoms, 108 k-points, spin-polarised): 5.0 h on 16 vCPUs (Intel Xeon)."]}}